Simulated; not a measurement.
{"formula": "Rb2AgF6", "space_group": "I4/mmm", "property": "effective masses", "method": {"name": "r²SCAN without spin–orbit coupling or phonons, as the bare bands' conductivity masses, averaged over each edge's carriers at 300 K", "program": "The DFT code and BoltzTraP2 26.3.1"}, "notes": ["A carrier's mass is the harmonic mean over directions.", "The distance to the next band is the least at one k-point, among the states within 0.1 eV of the edge.", "The moments are held in their order, which a real crystal may have lost at 300 K. Another order, even of nearly the same energy, can halve or double a heavy mass.", "The remaining notes are on the crystal's structure and ground state.", "r²SCAN can choose the wrong magnetic order, or give one to a crystal that really has none."], "caution": "Some of these results are doubtful; see the notes after them.", "structure": {"cell": {"a": 5.918, "c": 9.046}, "sites": [["Rb", "4d", 0, 0.5, 0.25], ["Ag", "2a", 0, 0, 0], ["F", "4e", 0, 0, 0.2312], ["F", "8h", 0.23, 0.23, 0]], "relaxed_in": "r²SCAN", "starting_structure": "a calculated one from the Alexandria database"}, "values": {"electron_mass_mₑ": 3.1, "electron_masses_by_direction_mₑ": {"in the ab plane": 2.4, "along c": 7.4}, "electron_density_of_states_mass_mₑ": 2.8, "effective_density_of_conduction_states_at_300_K_per_cm3": 1.2e+20, "distance_to_the_next_conduction_band_of_its_spin_eV": 0.31, "hole_mass_mₑ": 29, "hole_masses_by_direction_mₑ": {"in the ab plane": 29, "along c": 30}, "hole_density_of_states_mass_mₑ": 13, "effective_density_of_valence_states_at_300_K_per_cm3": 1.2e+21, "distance_to_the_next_valence_band_of_its_spin_eV": 1.09}, "ground_state": {"method": "r²SCAN", "program": "dft", "energy_above_hull_meV_per_atom": 8, "magnetic_order": "antiferromagnetic"}, "notes_on_the_results": {"notes": ["The gap of these bands, 0.57 eV, is well under HSE06's, 2.05, so their edges may be other states than the real ones, or have other shapes.", "The magnetic cell is twice as large as the crystal's primitive cell. That folds the bands, so the next band can be the same one, brought from another wavevector.", "The remaining notes are on the crystal's structure and ground state.", "The crystal's relaxation began in space group Fm-3m with 9 atoms in the primitive cell, and didn't keep that symmetry.", "The crystal lies 8 meV per atom above another structure of this formula, one from OQMD in space group C2/m.", "Without a U, the gap in r²SCAN of a compound with moments on an open d shell can be several times too narrow."], "on_the_method": {"known_error": "We have no test on magnets or on bands as narrow as its electrons' and holes', whose masses depend strongly on the functional, and whose real carriers often hop as small polarons."}}, "run_times": {"this_property": ["r²SCAN single point with band energies, 5 runs (18 atoms, 128 k-points, spin-polarised): from 11 s (bands at 24 k-points) to 2.1 min (bands at 320 k-points) on 16 vCPUs (Intel Xeon), summing to 4.0 min.", "BoltzTraP2, band interpolation and Boltzmann transport (18 atoms, 6 bands, 80 irreducible k-points): 2 s on 4 vCPUs (AMD EPYC).", "Together these used 64 vCPU-minutes."]}}